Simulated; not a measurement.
{"formula": "NaCa2ReN4", "space_group": "Pmn2_1", "property": "orbital make-up of the electronic states", "method": {"name": "r²SCAN, with Löwdin's projections of the states", "program": "our DFT code", "known_error": "In our tests on 61 crystals, our DFT code and VASP agreed within 0.05 eV on a centre and 1 point on a share nine times in ten, but another choice of orbitals often changes a share by 10 to 60% of itself, and typically moves a centre by 0.1 eV, or by 0.3 for an early metal's d and 0.7 for a metal's p."}, "notes": ["Our DFT code projects the states on free atoms' orbitals, made orthogonal by Löwdin's method, and our own script averages over energy, so counts and shares are approximate.", "A shell's centre is the mean energy of the middle 80% of its filled states, over all its element's atoms, and its marks are the means around their 10% and 90% points. Its count includes its share of the bonds, so a formally empty shell has one too.", "What a shell has below the lowest energy that is counted, as in the 2s bands of N, O and F, is left out, so its count can be short.", "Energies are from the valence-band top, and states are counted down to −12 eV. A shell may have gaps between its marks, so its centre is a mean and needn't be a level. Weight in a distant band can pull a mark far out, and the centre too.", "The shares of the highest filled and the lowest empty state are means over any states that are degenerate with them. Those within 0.3 eV can differ, since a flatter band nearby can outweigh that state.", "The rest of the states lies in shells that aren't named, such as most elements' outer s, or in no orbital, as between the atoms. Most metals' empty p shells aren't projected on, so their neighbours' counts and shares take in part of that weight.", "The empty d shell of Ca is projected on for the shares, and not for the counts.", "The d shell of Ca is wide enough to take in part of the neighbours' states, so its weight in the filled states can be too high.", "These states are calculated without spin–orbit coupling, which would split Re 5d.", "The remaining notes are on the crystal's structure and ground state.", "The gap in r²SCAN is typically 20 to 30% too narrow, by our tests."], "values": {"filled_shells": {"Re 5d": {"electrons_per_atom": 4.2, "centre_eV": -3.83, "lower_mark_eV": -4.2, "upper_mark_eV": -3.5}, "N 2p": {"electrons_per_atom": 4.4, "centre_eV": -1.79, "lower_mark_eV": -4.0, "upper_mark_eV": -0.2}}, "shares_within_0.3_eV_of_the_valence_band_top_percent": {"N 2p": 91, "Ca 3d": 6, "the rest": 3}, "shares_within_0.3_eV_of_the_conduction_band_bottom_percent": {"Re 5d": 37, "N 2p": 24, "Ca 3d": 20, "the rest": 19}, "shares_of_the_highest_filled_state_percent": {"N 2p": 92, "Ca 3d": 5, "the rest": 2}, "shares_of_the_lowest_empty_state_percent": {"Re 5d": 39, "N 2p": 23, "Ca 3d": 20, "the rest": 18}}, "structure": {"cell": {"a": 7.893, "b": 6.257, "c": 5.289}, "sites": [["Na", "2a", 0, 0.1695, 0], ["Ca", "4b", 0.2433, 0.3109, 0.4998], ["Re", "2a", 0, 0.8206, 0.4574], ["N", "2a", 0, 0.1015, 0.5473], ["N", "2a", 0, 0.8157, 0.1192], ["N", "4b", 0.1964, 0.6842, 0.5486]], "relaxed_in": "r²SCAN", "starting_structure": "a calculated one from the Alexandria database"}, "ground_state": {"method": "r²SCAN", "program": "our DFT code", "energy_above_hull_meV_per_atom": 0, "magnetic_order": "none"}, "run_times": {"this_property": ["Our DFT code, r²SCAN single point with density of states, 2 runs (16 atoms, 80 k-points, 693-point k-mesh for the density of states): 29 to 58 s each on 16 vCPUs.", "Of these, the runs added for the analysis of the shells (methods run: r²SCAN) used 15 vCPU-minutes.", "Of these, the runs added for the analysis of the band edges (methods run: r²SCAN) used 7.7 vCPU-minutes.", "A calculation may also rest on runs that weren't added for it."]}}